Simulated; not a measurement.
{"formula": "Sc4GeAs2Se", "space_group": "P2/m", "property": "Bader charges", "method": {"name": "r²SCAN, with Bader's analysis of the density", "program": "our DFT code", "known_error": "In our tests on over 100 crystals, our DFT code's and VASP's mean charges of an element differed by 0.01 e in the median, and by about 0.3 e at most, in perchlorates, where our DFT code's match a calculation with all the electrons."}, "notes": ["A Bader charge is not an oxidation state: in a salt it's usually smaller, and in an alloy it also counts how the atoms share the space.", "Our own script averages the atoms' charges, and gives any maximum of the density on a bond between two like atoms of a non-metal or metalloid to those atoms.", "Electrons between the atoms, as in an electride, count as an atom's unless the density has a maximum there."], "values": {"mean_charges_e": {"Sc": 1.64, "Ge": -1.76, "As": -1.71, "Se": -1.4}, "mean_basin_volumes_Å3": {"Sc": 11.3, "Ge": 30.5, "As": 30.1, "Se": 29.3}}, "structure": {"cell": {"a": 6.71, "b": 3.867, "c": 6.737, "beta": 109.24}, "sites": [["Sc", "2m", 0.2556, 0, 0.7598], ["Sc", "2n", 0.2519, 0.5, 0.2475], ["Ge", "1a", 0, 0, 0], ["As", "1e", 0.5, 0.5, 0], ["As", "1g", 0.5, 0, 0.5], ["Se", "1f", 0, 0.5, 0.5]], "relaxed_in": "r²SCAN", "starting_structure": "a calculated one from the Alexandria database"}, "ground_state": {"method": "r²SCAN", "program": "our DFT code", "energy_above_hull_meV_per_atom": 15, "magnetic_order": "none"}, "run_times": {"this_property": ["Our DFT code, r²SCAN single point with Bader charges (8 atoms, 560 k-points): 12 s on 16 vCPUs (AMD EPYC)."]}}